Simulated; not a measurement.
{"formula": "Mg2AuGa", "space_group": "P2_1/m", "property": "electric field gradients and quadrupole couplings", "method": {"name": "r²SCAN", "program": "dft", "known_error": "These runs use's own PAW data, which differ from the ground state's."}, "notes": ["The gradients are for atoms at rest. Vzz is the tensor's principal value of largest size. A coupling is the size of eQVzz/h, for the isotope's tabulated quadrupole moment Q (Stone, IAEA, INDC(NDS)-0833, 2021). A site's number counts its element's sites in the structure's order.", "Spin–orbit coupling is left out, which can move the gradients at and beside Au. In our tests it moved some heavy elements' by next to nothing, and Bi's in Bi₂Se₃ by over half."], "caution": "Some of these results are doubtful; see the notes after them.", "values": {"sites": {"Mg1": {"Vzz_1e21_V_per_m2": 0.87, "asymmetry": 0.68, "isotope": "25Mg", "quadrupole_coupling_size_MHz": 4.21, "highest_NQR_line_MHz": 1.17}, "Mg2": {"Vzz_1e21_V_per_m2": -0.33, "asymmetry": 0.36, "isotope": "25Mg", "quadrupole_coupling_size_MHz": 1.58, "highest_NQR_line_MHz": 0.462}, "Au": {"Vzz_1e21_V_per_m2": 18.5, "asymmetry": 0.23, "Vzz_axis": "towards a neighbouring Ga", "isotope": "197Au", "quadrupole_coupling_size_MHz": 245, "highest_NQR_line_MHz": 124}, "Ga": {"Vzz_1e21_V_per_m2": 8.22, "asymmetry": 0.32, "isotope": "69Ga", "quadrupole_coupling_size_MHz": 34.0, "highest_NQR_line_MHz": 17.3}}}, "structure": {"cell": {"a": 5.455, "b": 4.368, "c": 6.528, "beta": 107.41}, "sites": [["Mg", "2e", 0.1543, 0.25, 0.4217], ["Mg", "2e", 0.2129, 0.25, 0.9214], ["Au", "2e", 0.6275, 0.25, 0.3071], ["Ga", "2e", 0.6641, 0.25, 0.7661]], "relaxed_in": "r²SCAN", "starting_structure": "a calculated one from the Alexandria database"}, "ground_state": {"method": "r²SCAN", "program": "dft", "energy_above_hull_meV_per_atom": 6, "magnetic_order": "none"}, "notes_on_the_results": {"notes": ["By Löwdin's projections in the DFT code, Au's d orbitals hold 9.72 electrons, and dxy + dx²−y² − (dxz + dyz)/2 − dz² is −0.03, with z along the axis of Vzz. These counts move charge from anions to cations, so they compare only between sites with like neighbours, and to about 0.03 electron. A positive imbalance makes Vzz more positive, but uneven p orbitals, which aren't counted, often outweigh it.", "The gradient at Au is less sure than the known error says. Those of linear gold(I) were 11 to 38% too small, and those of square-planar gold(III) up to 1.9 mm/s off, most of all where the measured one is near zero.", "At Mg1, Mg2 and Ga, a coarser mesh of k-points may change the gradient by up to a quarter, or by 0.04 × 10²¹ V/m² where it is small."]}, "run_times": {"this_property": ["r²SCAN single point with electric field gradients (8 atoms, 2,704 k-points): 77 s on 16 vCPUs (Intel Xeon).", "r²SCAN single point with electric field gradients on a coarser k-mesh as a check (8 atoms, 1,260 k-points): 36 s on 4 vCPUs (Intel Xeon).", "r²SCAN single point (8 atoms, 588 k-points): 11 s on 16 vCPUs (AMD EPYC).", "Together these used 26 vCPU-minutes."]}}